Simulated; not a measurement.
{"formula": "V4O7F5", "space_group": "P1", "property": "effective masses", "method": {"name": "r²SCAN+U without spin–orbit coupling or phonons, as the bare bands' conductivity masses, averaged over each edge's carriers at 300 K", "program": "The DFT code and BoltzTraP2 26.3.1"}, "notes": ["A carrier's mass is the harmonic mean over directions.", "The distance to the next band is the least at one k-point, among the states within 0.1 eV of the edge.", "The moments are held in their order, which a real crystal may have lost at 300 K. Another order, even of nearly the same energy, can halve or double a heavy mass.", "Values are capped at 50 mₑ. A heavier mass is only rough, and the interpolation's noise can make it far too light.", "These masses can depend strongly on the U, and with the same U two codes differed by a quarter in one of our tests. Real carriers in such a crystal may hop as small polarons, which are left out.", "The remaining notes are on the crystal's structure and ground state.", "r²SCAN+U can choose the wrong magnetic order, or give one to a crystal that really has none.", "A U can give moments to a compound with one d electron that really has none, as it does the metal SrVO₃, and VO₂, whose ions really pair."], "caution": "Some of these results are doubtful; see the notes after them.", "values": {"electron_mass_mₑ": 3.6, "electron_masses_by_direction_mₑ": {"at 3° from [111]": 1.6, "at 23° from the normal to the bc plane": 4.9, "at 26° from the normal to the ac plane": "over 50"}, "electron_density_of_states_mass_mₑ": 8.0, "effective_density_of_conduction_states_at_300_K_per_cm3": 5.7e+20, "distance_to_the_next_conduction_band_of_its_spin_eV": 0.01, "hole_mass_mₑ": 9.1, "hole_masses_by_direction_mₑ": {"along [1−10]": 3.1, "at 2° from [11−1]": "over 50", "at 2° from [111]": "over 50"}, "hole_density_of_states_mass_mₑ": 15, "effective_density_of_valence_states_at_300_K_per_cm3": 1.5e+21, "distance_to_the_next_valence_band_of_its_spin_eV": 1.31}, "structure": {"cell": {"a": 5.171, "b": 5.237, "c": 8.94, "alpha": 73.81, "beta": 73.83, "gamma": 61.07}, "sites": [["V", "1a", 0, 0, 0], ["V", "1a", 0.1705, 0.2544, 0.2457], ["V", "1a", 0.4104, 0.4808, 0.5059], ["V", "1a", 0.7015, 0.6982, 0.7583], ["O", "1a", 0.0231, 0.578, 0.1436], ["O", "1a", 0.0482, 0.0552, 0.1835], ["O", "1a", 0.0695, 0.62, 0.6076], ["O", "1a", 0.358, 0.8264, 0.9271], ["O", "1a", 0.3758, 0.3618, 0.3641], ["O", "1a", 0.5649, 0.569, 0.6731], ["O", "1a", 0.9008, 0.3412, 0.9], ["F", "1a", 0.424, 0.8248, 0.3939], ["F", "1a", 0.5353, 0.1069, 0.6435], ["F", "1a", 0.5434, 0.1171, 0.1173], ["F", "1a", 0.8632, 0.8806, 0.8694], ["F", "1a", 0.8871, 0.3026, 0.4299]], "relaxed_in": "r²SCAN+U (U = 1 eV on V)", "starting_structure": "a calculated one from the Materials Project"}, "ground_state": {"method": "r²SCAN+U", "program": "dft", "energy_above_hull_meV_per_atom": 7, "magnetic_order": "antiferromagnetic"}, "notes_on_the_results": {"notes": ["Electrons: 1.61 mₑ at 3° from [111], 4.93 at 23° from the normal to the bc plane and 120 at 26° from the normal to the ac plane, with a harmonic mean of 3.60. Their density-of-states mass, with all bands and valleys, is 8.03 mₑ. At the edge's own wavevector, the next band of its spin lies 0.05 eV higher. Among the states within 0.1 eV of the edge, that vertical distance falls to about 0.01 eV.", "Holes: 3.13 mₑ along [1−10], 130 at 2° from [11−1] and 1200 at 2° from [111], with a harmonic mean of 9.15. Their density-of-states mass, with all bands and valleys, is 15.5 mₑ. At the edge's own wavevector, the next band of its spin lies 1.73 eV lower. Among the states within 0.1 eV of the edge, that vertical distance falls to about 1.31 eV.", "The gap of these bands, 1.20 eV, is well under HSE06's, 2.44, but HSE06 can overstate the gaps of such compounds, so either may be the nearer.", "The magnetic cell is twice as large as the crystal's primitive cell. That folds the bands, so the next band can be the same one, brought from another wavevector."], "on_the_method": {"known_error": "We have no test on magnets or on bands as narrow as its electrons' and holes', whose masses depend strongly on the functional and the U, and whose real carriers often hop as small polarons."}}, "run_times": {"this_property": ["r²SCAN+U single point with band energies, 6 runs (32 atoms, 96 k-points, spin-polarised): from 40 s (bands at 1 k-point) to 3.6 min (bands at 320 k-points) on 16 vCPUs (AMD EPYC), summing to 16 min.", "BoltzTraP2, band interpolation and Boltzmann transport (32 atoms, 14 bands, 583 irreducible k-points): 7 s on 4 vCPUs (AMD EPYC).", "Together these used 4.1 vCPU-hours."]}}